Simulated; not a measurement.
{"formula": "VB", "space_group": "Cmcm", "property": "pair of antisites", "of": {"defect": "B and V on each other's sites", "ends_as": "another defect, in which an exchanged atom lies far from the site that it was given", "charge": 0}, "method": {"name": "r²SCAN supercell, relaxed in a fixed cell", "program": "dft", "known_error": "It wasn't checked against measurement; in seven tests a larger cell changed it by up to 0.34 eV, and may change it by more where the two atoms aren't neighbours or leave their sites."}, "notes": ["Two nearby atoms of unlike elements, from among B and V, were exchanged in a supercell of 96 atoms that repeats every 10.0 Å, and all atoms were relaxed in the fixed cell."], "caution": "Some of these results are doubtful; see the notes after them.", "structure": {"cell": {"a": 3.031, "b": 8.004, "c": 2.957}, "sites": [["V", "4c", 0, 0.1476, 0.25], ["B", "4c", 0, 0.4373, 0.25]], "relaxed_in": "r²SCAN", "starting_structure": "a measured one from the Crystallography Open Database"}, "values": {"energy_to_exchange_two_nearby_atoms_eV": 8.14}, "ground_state": {"method": "r²SCAN", "program": "dft", "energy_above_hull_meV_per_atom": 0, "magnetic_order": "none"}, "notes_on_the_results": {"notes": ["The cheapest pair that stays exchanged is B–V (2.32 Å), whose exchange takes 8.14 eV.", "The exchanged V ends 1.0 Å from the site that it was given, so the energy is that of what the swap turns into, and not of a plain pair of antisites. The distances that shorten by 0.4 Å or more, to under 3.6 Å, are 1 B–V from 2.79 to 2.03 Å, 2 V–V from 3.76 to 3.23 Å, 2 V–V from 3.82 to 3.33 Å, 2 B–B from 2.26 to 1.86 Å, 2 B–V from 3.67 to 2.87 Å, 2 B–V from 3.67 to 2.98 Å and 4 more, which may include new bonds. Besides, 1 B and 1 V move by 0.8 to 1.0 Å.", "A learned potential (PET-OMat) gave DFT its first guess. It also pushed the atoms around this pair to look for other minima, and the lowest that it reached in that way led DFT to the form that counts. Also relaxed: B–V (2.32 Å) from its first guess, 0.03 eV higher. B–V (2.22 Å) and B–V (2.26 Å) don't count, since in that potential one of the two atoms goes back to its own site."]}, "run_times": {"this_property": ["The learned potential PET-OMat, relaxations of a supercell with an antisite pair (96 atoms, 3 defect positions): 51 s on 16 vCPUs (Intel Xeon).", "r²SCAN relaxation in a fixed cell, 3 runs (96 atoms, 3×3×3 k-mesh): from 5.7 min (5 steps) to 12 min (6 steps) on 16 vCPUs (AMD EPYC), summing to 29 min.", "r²SCAN single point, 7 runs: from 9 s (4 atoms, 4,608 k-points) to 18 min (96 atoms, 192 k-points) on 16 vCPUs, summing to 66 min.", "r²SCAN single point (4 atoms, 648 k-points): 3 s on 4 vCPUs (AMD EPYC).", "Together these used 25 vCPU-hours.", "Its runs, timed or not, include those on the perfect crystal."]}}